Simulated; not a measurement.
{"formula": "C3H5N7O7", "space_group": "Pc", "property": "spin–orbit splittings at the band edges", "method": {"name": "r²SCAN with spin–orbit coupling", "program": "dft", "known_error": "In our tests on 11 semiconductors with no atom heavier than tellurium, r²SCAN's split-off energies were typically 5% under the measured ones (in Carrier and Wei, arXiv:cond-mat/0403409), while its gaps are usually too narrow, and its spin splittings have had only one test against measurement (Sakano et al., arXiv:1205.3005)."}, "notes": ["The bands, and so the gap, were made self-consistent with spin–orbit coupling, with no atom moved.", "Coordinates of k are in the reciprocal axes of the conventional cell.", "The remaining notes are on the crystal's structure and ground state.", "In a crystal of molecules, the gap in r²SCAN+rVV10 was typically 35 to 45% narrower than by G₀W₀ in our tests."], "values": {"r²SCAN_gap_without_the_coupling_eV": 2.66, "r²SCAN_gap_with_the_coupling_eV": 2.66, "valence_top_at": "near k = (0.25, 0.5, −0.17)", "conduction_bottom_at": "zone-boundary point k = (0.5, 0, 0)", "valence_spin_splitting_meV": 1, "conduction_spin_splitting_meV": 0, "conduction_spin_splitting_coefficient_α_eV_Å": "under 0.05"}, "structure": {"cell": {"a": 4.901, "b": 9.988, "c": 9.595, "beta": 116.02}, "sites": [["C", "2a", 0, 0.0049, 0], ["C", "2a", 0.118, 0.1319, 0.031], ["C", "2a", 0.2644, 0.212, 0.5745], ["H", "2a", 0.5634, 0.5025, 0.1853], ["H", "2a", 0.5871, 0.426, 0.3491], ["H", "2a", 0.6506, 0.2716, 0.1969], ["H", "2a", 0.7737, 0.0347, 0.4394], ["H", "2a", 0.8867, 0.4911, 0.8522], ["O", "2a", 0.0101, 0.2047, 0.7188], ["O", "2a", 0.1243, 0.3576, 0.0109], ["O", "2a", 0.1366, 0.4012, 0.6684], ["O", "2a", 0.4323, 0.3983, 0.4959], ["O", "2a", 0.4609, 0.2034, 0.4031], ["O", "2a", 0.6893, 0.2549, 0.9107], ["O", "2a", 0.8221, 0.3355, 0.2463], ["N", "2a", 0.1333, 0.2777, 0.6585], ["N", "2a", 0.2477, 0.0728, 0.5686], ["N", "2a", 0.3902, 0.274, 0.4894], ["N", "2a", 0.4227, 0.1265, 0.1138], ["N", "2a", 0.5061, 0.0034, 0.1399], ["N", "2a", 0.7032, 0.4502, 0.2841], ["N", "2a", 0.9663, 0.2562, 0.9817]], "relaxed_in": "r²SCAN+rVV10", "starting_structure": "a measured one from the Crystallography Open Database"}, "ground_state": {"method": "r²SCAN+rVV10", "program": "dft", "energy_above_hull_meV_per_atom": 700, "magnetic_order": "none"}, "notes_on_the_results": {"notes": ["Without the coupling, neither edge is a threefold level that lies clear of the other bands, so no split-off energy is given.", "Spins at the valence edge: the band's two branches lie within 1 meV of each other. The edge is a valley away from the k-points at which time reversal makes them meet, so it has no linear coefficient.", "Spins at the conduction edge: the band's two branches lie within 1 meV of each other. Near the zone-boundary point k = (0.5, 0, 0) they have no splitting that is linear in k, or one with a coefficient under 0.05 eV Å."]}, "run_times": {"this_property": ["r²SCAN single point (44 atoms, 24 k-points): 21 s on 4 vCPUs (Intel Xeon).", "r²SCAN single point (44 atoms, 96 k-points): 14 s on 16 vCPUs (AMD EPYC).", "r²SCAN single point with band energies, 3 runs (44 atoms, 24 k-points): from 9 s (bands at 10 k-points) to 20 s (bands at 30 k-points) on 16 vCPUs (AMD EPYC), summing to 47 s.", "r²SCAN+SOC single point with band energies (44 atoms, 24 k-points, with a search for the band edges over many further k-points): 98 s on 16 vCPUs (AMD EPYC).", "Together these used 44 vCPU-minutes."]}}